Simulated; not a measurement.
{"formula": "HfRuIrGa", "space_group": "F-43m", "property": "Mössbauer parameters", "of": {"nucleus": "193Ir"}, "method": {"name": "r²SCAN", "program": "dft", "known_error": "In our tests its isomer shifts missed 7 measured ones by 0.12 mm/s on average, of a range of 2.5, but none was in an alloy."}, "notes": ["The parameters are for atoms at rest. They are calculated with harder PAW data than usual. Velocities are for the γ ray of 73 keV.", "The isomer shift is against Ir metal, from the density at the nucleus by a straight line that is fitted to the measured shifts of 7 sites. So few sites make the known error itself unsure, and five of them are complex ions, which we calculated in salts of our own choice.", "The values leave out spin–orbit coupling."], "values": {"sites": {"Ir": {"isomer_shift_mm_per_s": -0.17, "quadrupole_splitting_mm_per_s": 0}}}, "structure": {"cell": {"a": 6.254}, "sites": [["Hf", "4a", 0, 0, 0], ["Ru", "4c", 0.25, 0.25, 0.25], ["Ir", "4d", 0.75, 0.75, 0.75], ["Ga", "4b", 0.5, 0.5, 0.5]], "relaxed_in": "r²SCAN", "starting_structure": "a calculated one from the Open Quantum Materials Database"}, "ground_state": {"method": "r²SCAN", "program": "dft", "energy_above_hull_meV_per_atom": 0, "magnetic_order": "none"}, "notes_on_the_results": {"notes": ["By Löwdin's projections, Ir's d orbitals hold 8.01 electrons. These counts move charge from anions to cations, so they compare only between sites with like neighbours, and to about 0.03 electron."]}, "run_times": {"this_property": ["r²SCAN single point with electric field gradients, 2 runs (4 atoms, 800 eV cutoff): 58 s (19×19×19 k-mesh) and 1.9 min (25×25×25 k-mesh) on 4 vCPUs (AMD EPYC).", "r²SCAN single point (4 atoms, 15×15×15 k-mesh): 17 s on 4 vCPUs (AMD EPYC).", "Together these used 13 vCPU-minutes."]}}